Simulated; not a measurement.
{"formula": "SrZrO3", "space_group": "Pm-3m", "property": "band gap", "method": {"name": "HSE06, without phonons or spin–orbit coupling, but for the values that name the coupling", "program": "dft"}, "values": {"band_gap_eV": 4.87, "gap_type": "indirect", "valence_top_at": "R", "conduction_bottom_at": "Γ", "least_direct_gap_eV": 5.27, "least_direct_gap_at": "Γ", "band_gap_with_spin_orbit_eV": 4.84}, "structure": {"cell": {"a": 4.147}, "sites": [["Sr", "1a", 0, 0, 0], ["Zr", "1b", 0.5, 0.5, 0.5], ["O", "3c", 0, 0.5, 0.5]], "relaxed_in": "r²SCAN", "starting_structure": "a calculated one from the Materials Project"}, "ground_state": {"method": "r²SCAN", "program": "dft", "energy_above_hull_meV_per_atom": 51, "band_gap_eV": 3.9, "magnetic_order": "none"}, "notes_on_the_results": {"notes": ["The gap with spin–orbit coupling is HSE06's, less the 0.03 eV that the coupling takes from the gap in r²SCAN on this structure.", "The remaining notes are on the crystal's structure and ground state.", "The crystal lies 51 meV per atom above another structure of this formula, a measured one (COD 1528398) in space group Pnma."], "on_the_method": {"known_error": "In our tests on crystals other than halides to which it gave 4 to 6 eV, HSE06 missed 14 measured band gaps by 0.4 eV on average, nearly always too narrow, and 28 edges of absorption by as much, either way."}}, "run_times": {"this_property": ["HSE06 single point with band energies (5 atoms, 5×5×5 k-mesh, bands at 1 k-point): 14 s on 16 vCPUs (AMD EPYC).", "r²SCAN+SOC single point with band energies (5 atoms, 128 k-points, with a search for the band edges): 27 s on 4 vCPUs (AMD EPYC).", "Together these used 5.5 vCPU-minutes.", "Of these, the runs added for a study of the band edges with spin–orbit coupling used 1.8 vCPU-minutes."]}}